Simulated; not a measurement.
{"formula": "Sr2MgSi2O7", "space_group": "P-42_1m", "property": "vacancy", "of": {"defect": "O vacancy", "site": ["O", "2c", 0, 0.5, 0.8369], "charge": 0}, "method": {"name": "r²SCAN supercell, relaxed in a fixed cell", "program": "dft", "known_error": "In 25 pure metals the vacancy's energy was 0.3 eV from the measured one on average and up to 1.1 eV off, and O's in twelve oxides 0.8 eV and up to 1.9; no alloy or metallic compound was checked, and of magnetic compounds only two oxides, whose O vacancies were 0.3 and 0.9 eV too high."}, "notes": ["It is in a supercell of 96 atoms that repeats every 11.3 Å.", "In the compound the chemical potential of O is at most its element's, and wherever it is lower, the vacancy costs less by as much.", "Only the neutral defect was calculated, though in a crystal with a gap a charged one may cost less.", "An element's sites are numbered in the order in which the structure lists them.", "The remaining notes are on the crystal's structure and ground state.", "The gap in r²SCAN is typically 20 to 30% too narrow, by our tests."], "caution": "The crystal's structure or ground state is in some doubt; see the notes after the results.", "structure": {"cell": {"a": 8.013, "c": 5.163}, "sites": [["Sr", "4e", 0.1653, 0.6653, 0.492], ["Mg", "2a", 0, 0, 0], ["Si", "4e", 0.3613, 0.8613, 0.0561], ["O", "2c", 0, 0.5, 0.8369], ["O", "4e", 0.3601, 0.8601, 0.7454], ["O", "8f", 0.0794, 0.1899, 0.8019]], "relaxed_in": "r²SCAN", "starting_structure": "a measured one from the Crystallography Open Database"}, "values": {"formation_energy_with_its_atom_put_in_its_element_eV": 5.88, "the_same_with_no_atom_moved_eV": 6.7, "element_as": "O₂ molecules", "change_of_net_moment_muB": 0.0}, "ground_state": {"method": "r²SCAN", "program": "dft", "energy_above_hull_meV_per_atom": 0, "magnetic_order": "none"}, "notes_on_the_results": {"notes": ["Of the sites that DFT relaxed, the cheapest is O1.", "Relaxing moves the nearest atoms: 2 Si by 0.27 Å inwards. The distances that shorten by 0.4 Å or more, to under 3.6 Å, are 1 Si–Si from 3.14 to 2.55 Å and 4 O–Si from 4.07 to 3.56 Å.", "The crystal's gap in r²SCAN is 5.26 eV, and the vacancy leaves 2.0 electrons in it, about 1.1 eV above the valence band.", "A learned potential (PET-OMat) gave DFT its first guesses, and found no other low minimum by pushing the atoms around this vacancy. From the undistorted crystal, DFT reached the same energy. Also relaxed: O2, 0.08 eV higher (its largest move is Si's 0.13 Å and its highest filled level lies about 2.2 eV above the valence band); O3, 0.33 eV higher (its largest move is Si's 0.18 Å and its highest filled level lies about 1.9 eV above the valence band).", "The remaining notes are on the crystal's structure and ground state.", "Learned potentials relaxed some other structures of this formula and put them higher, and DFT didn't calculate them, so one may still be lower."]}, "run_times": {"this_property": ["The learned potential PET-OMat, relaxations of a supercell with a vacancy (95 atoms, 3 defect positions): 2.2 min on 16 vCPUs (AMD EPYC).", "r²SCAN relaxation in a fixed cell, 5 runs (9 k-points): from 29 s (96 atoms, 5 steps) to 41 s (95 atoms, 7 steps) on 16 vCPUs (AMD EPYC), summing to 3.0 min.", "r²SCAN single point, 13 runs (95 atoms): from 22 s (9 k-points) to 58 s (9 k-points, spin-polarised) on 16 vCPUs (AMD EPYC), summing to 8.8 min.", "r²SCAN single point, 2 runs (24 atoms): 15 s (36 k-points) and 19 s (64 k-points) on 4 vCPUs (AMD EPYC).", "Together these used 3.8 vCPU-hours.", "Its runs, timed or not, include those on the perfect crystal, but not any shared ones behind its element's energy."]}}